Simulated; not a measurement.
{"formula": "BiIrTe", "space_group": "P2_13", "property": "Seebeck coefficient against doping and temperature", "of": {"carriers": "holes"}, "method": {"name": "Boltzmann equation at a constant relaxation time, on HSE06's bands with spin–orbit coupling, as our own script fitted them to its levels and r²SCAN's", "program": "The DFT code and BoltzTraP2 26.3.1", "known_error": "In our tests on 16 doped crystals with gaps under 1 eV in r²SCAN, it missed 66 measured coefficients by 20 μV/K in the median, and nine in ten by under 70."}, "notes": ["BoltzTraP2 interpolated the bands from 313 k-points that symmetry leaves distinct, and misses further points near the edges by about 2 meV.", "Each mass is that of one parabolic band with as many holes and the same conductivity or Seebeck coefficient. Those are of the holes alone, and count the undoped crystal's own among them.", "While one sign of carrier conducts, the coefficient depends on how the relaxation time changes with energy, and not on its length. The second set of values has scattering in proportion to the density of states, which in doped crystals missed measurements by more, nearly always falling short, and sometimes had the wrong sign.", "Doping only moves the Fermi level in the static crystal's bands, which is crude at 10²¹ per cm³. Phonon drag and polarons are left out, and whether the crystal can be so doped or so heated isn't calculated.", "The remaining notes are on the crystal's structure and ground state.", "With spin–orbit coupling a gap in r²SCAN is usually too narrow, so it needn't be nearer the real one than the gap without."], "caution": "Some of these results are doubtful; see the notes after them.", "structure": {"cell": {"a": 6.568}, "sites": [["Bi", "4a", 0.3688, 0.3688, 0.3688], ["Ir", "4a", 0.0067, 0.0067, 0.0067], ["Te", "4a", 0.6254, 0.6254, 0.6254]], "relaxed_in": "r²SCAN", "starting_structure": "a calculated one from the Alexandria database"}, "values": {"net_doping_per_cm3": [1e+18, 1e+19, 1e+20, 1e+21], "seebeck_coefficient_microvolt_per_K": {"300 K": [497, 301, 129, 44], "600 K": [602, 406, 220, 81], "900 K": [350, 458, 276, 108]}, "seebeck_coefficient_with_scattering_by_density_of_states_microvolt_per_K": {"300 K": [437, 244, 75, 14], "600 K": [526, 330, 141, 21], "900 K": [422, 383, 195, 42]}, "conductivity_over_relaxation_time_1e18_per_ohm_m_s": {"300 K": [0.092, 0.92, 8.5, 53], "600 K": [0.076, 0.75, 7.1, 48], "900 K": [0.13, 0.61, 5.7, 42]}, "undoped_seebeck_coefficient_microvolt_per_K": {"600 K": 299, "900 K": 150}, "undoped_seebeck_coefficient_with_scattering_by_density_of_states_microvolt_per_K": {"600 K": 521, "900 K": 329}, "undoped_conductivity_over_relaxation_time_1e18_per_ohm_m_s": {"600 K": 0.0035, "900 K": 0.1}, "undoped_carriers_of_each_sign_per_cm3": {"600 K": 3.1e+16, "900 K": 1.1e+18}, "fermi_level_below_the_valence_band_top_eV": {"300 K": [-0.08, -0.02, 0.06, 0.23], "600 K": [-0.23, -0.11, 0.02, 0.22], "900 K": [-0.37, -0.23, -0.05, 0.19]}, "conductivity_mass_in_electron_masses": {"300 K": [0.3, 0.31, 0.33, 0.53], "600 K": [0.37, 0.38, 0.4, 0.59], "900 K": [0.47, 0.47, 0.49, 0.67]}, "seebeck_mass_in_electron_masses": {"300 K": [1.0, 1.0, 1.1, 1.5], "600 K": [1.2, 1.2, 1.2, 1.4], "900 K": [1.3, 1.3, 1.3, 1.3]}, "highest_power_factor_over_relaxation_time_1e10_W_per_m_K2_s": {"300 K": 14, "600 K": 40, "900 K": 59}, "doping_at_that_power_factor_per_cm3": {"300 K": 4e+20, "600 K": 3e+20, "900 K": 4e+20}, "seebeck_coefficient_at_that_power_factor_microvolt_per_K": {"300 K": 71, "600 K": 139, "900 K": 166}, "with_a_coefficient_of_at_least_100_microvolt_per_K": {"highest_power_factor_over_relaxation_time_1e10_W_per_m_K2_s": {"300 K": 14}, "doping_at_that_power_factor_per_cm3": {"300 K": 1e+20}, "seebeck_coefficient_at_that_power_factor_microvolt_per_K": {"300 K": 127}}, "gap_of_these_bands_eV": 0.86}, "ground_state": {"method": "r²SCAN", "program": "dft", "energy_above_hull_meV_per_atom": 0, "magnetic_order": "none"}, "notes_on_the_results": {"notes": ["The bands are r²SCAN's, corrected by a fit to HSE06's own levels at 34 k-points. Near the edges the fit misses a point that is left out of it by about 6 meV, on average.", "The bands have a gap of 0.86 eV, against a gap of 0.57 eV in r²SCAN with spin–orbit coupling.", "Within 0.3 eV of their top, the valence bands have maxima at a point near k = (0.35, 0, 0.32) (12 valleys, in one spin–orbit branch), at a point near k = (0.25, 0, 0) (6 valleys, in one spin–orbit branch, 0.15 eV lower), at a point near k = (0.33, 0, 0.32) (12 valleys, in one spin–orbit branch, 0.25 eV lower) and at a point near k = (0.23, 0, 0) (6 valleys, in one spin–orbit branch, 0.30 eV lower). Here k is in the reciprocal axes of the conventional cell. Valleys with a barrier of under 15 meV between them count as one. Where the coupling parts the spins, a valley that is named for a point may lie beside it.", "The undoped crystal's own electrons and holes change the coefficient by 10 μV/K or more up to 10¹⁹ per cm³ at 900 K, and the second set's often at heavier doping and lower temperature too. Those values hang on the gap, and on giving electrons and holes the same relaxation time.", "The undoped values hang on the gap, and the coefficient above all on the assumption that electrons and holes have the same relaxation time. At 600 K they hold only for a perfect crystal, since a real one's defects can outnumber so few carriers. At 300 K the gap is too wide for the sums to give them.", "The highest power factor is sought among the dopings of 10¹⁷ to 10²¹ per cm³ that give the coefficient the carriers' own sign, and leave the Fermi level within 0.5 eV of the gap. At 300 K its coefficient is under 100 μV/K in size, so the carriers' own conduction of heat would leave a poor thermoelectric.", "The remaining notes are on the crystal's structure and ground state.", "Without spin–orbit coupling, a narrow gap in r²SCAN of a compound of Sb, Te, Hg or Tl can be too wide as well as too narrow."]}, "run_times": {"this_property": ["r²SCAN+SOC single point with band energies, 10 runs (12 atoms, 5×5×5 k-mesh): from 16 s (bands at 4 k-points) to 56 s (bands at 59 k-points) on 16 vCPUs (AMD EPYC), summing to 6.1 min.", "Gaussian-process model of a hybrid's correction to the bands, 3 runs: 2 to 3 s each on 4 vCPUs (Intel Xeon), summing to 7 s.", "HSE06+SOC single point with band energies, 5 runs (12 atoms, 3×3×3 k-mesh, bands at 6 k-points, light settings): 90 s to 3.0 min each on 32 vCPUs, summing to 12 min.", "BoltzTraP2, band interpolation and Boltzmann transport (12 atoms, 18 bands, 313 irreducible k-points): 8 s on 4 vCPUs (Intel Xeon).", "BoltzTraP2, band interpolation and search for valleys (12 atoms, 18 bands, 313 irreducible k-points): 7 s on 4 vCPUs (AMD EPYC).", "Together these used 8.0 vCPU-hours."]}}